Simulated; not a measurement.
{"formula": "Sr3In5", "space_group": "Cmcm", "property": "surface energy and work function", "of": {"face": "(1 0 0)", "termination": "Sr3In5, with Sr3In5 at 2.49 Å beneath it as cut"}, "method": {"name": "r²SCAN on a slab", "program": "dft", "known_error": "In our r²SCAN tests, work functions were 0.2 eV too low on average and up to 0.7 (37 faces of 16 crystals), and five elements' mean surface energies within 21% of measurement; compounds' are untested."}, "notes": ["The surface stress is rough: in our test on one face of a metal, it went from 0.8 to 1.9 N/m with the mesh and the thickness.", "The cut breaks 21.8 Sr–In (3.47 to 3.72 Å), 4.0 In–In (2.96 Å) and 4.0 Sr–Sr (4.35 Å) bonds per nm², for the two new faces together.", "The slab is bare and stoichiometric. A learned potential (PET-OMat) chose its cut and starting positions, from which r²SCAN relaxed it. A reconstruction may have been missed, and no other thickness was tried."], "values": {"surface_energy_J_per_m2": 0.74, "work_function_eV": 3.4, "tensile_surface_stress_averaged_over_directions_N_per_m": 0.8, "outer_atoms_move_out_from_slab_middle_A": {"Sr": 0.03, "In": {"least": -0.2, "greatest": 0.21}}}, "structure": {"cell": {"a": 4.981, "b": 12.007, "c": 16.772}, "sites": [["Sr", "4c", 0, 0.1347, 0.25], ["Sr", "8f", 0, 0.412, 0.1091], ["In", "4c", 0, 0.8443, 0.25], ["In", "8f", 0, 0.1162, 0.0333], ["In", "8f", 0, 0.2914, 0.6013]], "relaxed_in": "r²SCAN", "starting_structure": "a calculated one from the Materials Cloud three-dimensional crystals database, as copied in the data set Massive Atomic Diversity", "slab": {"atoms": 80, "thickness_A": 12.5, "surface_cell": {"a": 12.01, "b": 16.77, "gamma": 90.0}}}, "ground_state": {"method": "r²SCAN", "program": "dft", "energy_above_hull_meV_per_atom": 3, "magnetic_order": "none"}, "run_times": {"this_property": ["The learned potential PET-OMat, first guess at the structure, which DFT may not use (16 atoms): 10 s on 4 vCPUs (AMD EPYC).", "The learned potential PET-OMat, screening and relaxations of candidate slabs, 3 runs (at most 112 atoms): from 35 s (1 face) to 5.2 min (14 faces) on 16 vCPUs (AMD EPYC), summing to 6.4 min.", "r²SCAN relaxation in a fixed cell, 4 runs (cell with vacuum, 4 steps): from 33 s (32 atoms, 24 k-points) to 78 s (80 atoms, 9 k-points) on 16 vCPUs (AMD EPYC), summing to 3.5 min.", "r²SCAN single point, 8 runs: from 25 s (16 atoms, 484 k-points) to 2.1 min (80 atoms, 20 k-points, cell with vacuum) on 16 vCPUs (AMD EPYC), summing to 7.7 min.", "Together these used 4.7 vCPU-hours.", "These runs were for 4 cuts of its faces together."]}}